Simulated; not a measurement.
{"formula": "Ba2PtSi", "space_group": "P2_1/m", "property": "electric field gradients and quadrupole couplings", "method": {"name": "r²SCAN", "program": "dft", "known_error": "These runs use's own PAW data, which differ from the ground state's."}, "notes": ["The gradients are for atoms at rest. Vzz is the tensor's principal value of largest size. A coupling is the size of eQVzz/h, for the isotope's tabulated quadrupole moment Q (Stone, IAEA, INDC(NDS)-0833, 2021). A site's number counts its element's sites in the structure's order.", "Spin–orbit coupling is left out, which can move the gradients at and beside Pt. In our tests it moved some heavy elements' by next to nothing, and Bi's in Bi₂Se₃ by over half.", "We haven't compared a gradient at Pt with measurement, so the known error doesn't cover it."], "caution": "Some of these results are doubtful; see the notes after them.", "values": {"sites": {"Ba1": {"Vzz_1e21_V_per_m2": -8.23, "asymmetry": 0.97, "isotope": "137Ba", "quadrupole_coupling_size_MHz": 47.0, "highest_NQR_line_MHz": 26.9}, "Ba2": {"Vzz_1e21_V_per_m2": 7.07, "asymmetry": 0.66, "isotope": "137Ba", "quadrupole_coupling_size_MHz": 40.4, "highest_NQR_line_MHz": 21.6}, "Pt": {"Vzz_1e21_V_per_m2": -48.4, "asymmetry": 0.11, "Vzz_axis": "along b"}, "Si": {"Vzz_1e21_V_per_m2": -2.45, "asymmetry": 0.09}}}, "structure": {"cell": {"a": 5.97, "b": 4.553, "c": 9.346, "beta": 99.68}, "sites": [["Ba", "2e", 0.2265, 0.25, 0.4348], ["Ba", "2e", 0.7261, 0.25, 0.9167], ["Pt", "2e", 0.1828, 0.25, 0.773], ["Si", "2e", 0.7044, 0.25, 0.264]], "relaxed_in": "r²SCAN", "starting_structure": "a guess, made by putting other elements into a known structure and scaling its cell"}, "ground_state": {"method": "r²SCAN", "program": "dft", "energy_above_hull_meV_per_atom": 71, "magnetic_order": "none"}, "notes_on_the_results": {"notes": ["By Löwdin's projections in the DFT code, Pt's d orbitals hold 9.08 electrons, and dxy + dx²−y² − (dxz + dyz)/2 − dz² is +0.17, with z along the axis of Vzz. These counts move charge from anions to cations, so they compare only between sites with like neighbours, and to about 0.03 electron. A positive imbalance makes Vzz more positive, but uneven p orbitals, which aren't counted, often outweigh it.", "The gradient at Pt is what is left of large parts that cancel.", "At Ba1, Ba2 and Si, a coarser mesh of k-points may change the gradient by up to a quarter, or by 0.04 × 10²¹ V/m² where it is small.", "Where the asymmetry is near 1, Vzz's sign and axis say little."]}, "run_times": {"this_property": ["r²SCAN single point with electric field gradients (8 atoms, 1,620 k-points): 65 s on 16 vCPUs (Intel Xeon).", "r²SCAN single point with electric field gradients on a coarser k-mesh as a check (8 atoms, 756 k-points): 48 s on 4 vCPUs (Intel Xeon).", "r²SCAN single point (8 atoms, 392 k-points): 12 s on 16 vCPUs (AMD EPYC).", "Together these used 24 vCPU-minutes."]}}